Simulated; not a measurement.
{"formula": "VFe2Pt9", "space_group": "P4/mmm", "property": "magnetic moments under pressure", "method": {"name": "r²SCAN, from cells of slightly less and more volume with the shape and atoms relaxed, at 0 K", "program": "dft", "known_error": "In our tests of r²SCAN on three strongly magnetic metals, the net moment's fall with pressure was within 12% of the measured one in two of them, but three times too small in YFe₂, and in 29 crystals whose d ln m/d ln V was 1 or more, another meta-GGA found no magnetic order in half, and typically differed by a factor of two in the rest."}, "notes": ["The values leave out spin–orbit coupling.", "The remaining notes are on the crystal's structure and ground state.", "r²SCAN can give a metal moments that are too large, or that the real one lacks, and can choose the wrong order."], "values": {"log_moment_slope_with_log_volume": 0.41, "hydrostatic_bulk_modulus_GPa": 252}, "structure": {"cell": {"a": 3.892, "c": 11.641}, "sites": [["V", "1a", 0, 0, 0], ["Fe", "2g", 0, 0, 0.3368], ["Pt", "1c", 0.5, 0.5, 0], ["Pt", "2e", 0, 0.5, 0.5], ["Pt", "2h", 0.5, 0.5, 0.3332], ["Pt", "4i", 0, 0.5, 0.1663]], "relaxed_in": "r²SCAN", "starting_structure": "a calculated one from the Alexandria database"}, "ground_state": {"method": "r²SCAN", "program": "dft", "energy_above_hull_meV_per_atom": 0, "magnetic_order": "antiferromagnetic"}, "notes_on_the_results": {"notes": ["With 2% less and more volume (steps of 0.02 in ln V), and the shape and atoms relaxed, in the same magnetic order, the pressure changes by +5.30 and −4.78 GPa, which is a bulk modulus of 252 GPa. Each 1% of volume changes a by 0.34% and c by 0.33%.", "The integral of the spin density's size, which is 0.88 μB per atom, changes by −0.83% when squeezed and by +0.80% when stretched, so d ln m/d ln V is 0.41."]}, "run_times": {"this_property": ["r²SCAN relaxation in a fixed cell, 5 runs (24 atoms, 324 k-points, spin-polarised): from 69 s (4 steps) to 2.9 min (3 steps) on 16 vCPUs (Intel Xeon), summing to 8.7 min."]}}